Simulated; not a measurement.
{"formula": "KGaCr2O8", "space_group": "C2/m", "property": "electronic permittivity and Born charges", "method": {"name": "HSE06 perturbation theory, with the ions held, on the structure from r²SCAN", "program": "dft", "known_error": "In our tests of HSE06 on 19 crystals without moments, the electronic permittivity was typically 2% from the measured one, and at worst 35% too low."}, "notes": ["The indices and the reflectance, at normal incidence, hold well below the gap and above the vibrations, and the polarisability is by Clausius and Mossotti's relation. A single permittivity is a mean over directions, and the single index and the reflectance follow from the mean electronic permittivity. The principal indices are listed lowest first, and the birefringence is their spread.", "Tensors have x along a and y in the plane of a and b, and a Born tensor is that of the atom at its site's listed position, with a row for each direction of the field. An element's sites are numbered in the structure's order.", "The structure's stability wasn't tested in HSE06.", "The remaining notes are on the crystal's structure and ground state.", "In a chromate or an alkali metal's vanadate, the gap in r²SCAN can be too wide, as four were by 15 to 23% in our tests."], "values": {"electronic_permittivity": 3.15, "refractive_index": 1.78, "principal_refractive_indices": [1.712, 1.771, 1.841], "birefringence": 0.129, "reflectance_below_the_gap": 0.078, "electronic_polarisability_Å3_per_formula_unit": 17.7, "electronic_permittivity_tensor": [[3.14, 0, -0.01], [0, 3.39, 0], [-0.01, 0, 2.93]], "born_charges_e": [{"site": "K", "mean": 1.3, "tensor": [[1.09, 0, 0.19], [0, 1.3, 0], [-0.11, 0, 1.52]]}, {"site": "Ga", "mean": 4.32, "tensor": [[4.64, 0, -1.41], [0, 5.29, 0], [0.92, 0, 3.03]]}, {"site": "Cr", "mean": 3.42, "tensor": [[3.38, 0, 0.43], [0, 3.77, 0], [-0.28, 0, 3.12]]}, {"site": "O1", "mean": -1.57, "tensor": [[-2.64, 0, -1.29], [0, -0.71, 0], [-1.23, 0, -1.37]]}, {"site": "O2", "mean": -1.15, "tensor": [[-0.76, 0, 0.58], [0, -0.46, 0], [0.8, 0, -2.23]]}, {"site": "O3", "mean": -1.76, "tensor": [[-1.43, -1.21, 0.45], [-1.22, -2.94, 0.57], [0.15, 0.5, -0.9]]}]}, "structure": {"cell": {"a": 8.53, "b": 5.441, "c": 7.676, "beta": 95.2}, "sites": [["K", "2a", 0, 0, 0], ["Ga", "2c", 0, 0, 0.5], ["Cr", "4i", 0.3757, 0, 0.7038], ["O", "4i", 0.2288, 0, 0.552], ["O", "4i", 0.3165, 0, 0.8951], ["O", "8j", 0.0162, 0.2485, 0.3181]], "relaxed_in": "r²SCAN", "starting_structure": "a calculated one from the Materials Cloud three-dimensional crystals database, as copied in the data set Massive Atomic Diversity"}, "ground_state": {"method": "r²SCAN", "program": "dft", "energy_above_hull_meV_per_atom": 0, "magnetic_order": "none"}, "run_times": {"this_property": ["HSE06 single point (12 atoms, 30 k-points): 12 s on 16 vCPUs (Intel Xeon).", "HSE06 DFPT permittivity and Born charges with their ground state (12 atoms, 30 k-points, further k-points of its own for the field's response): 82 s on 16 vCPUs (Intel Xeon).", "Together these used 25 vCPU-minutes."]}}